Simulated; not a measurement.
{"formula": "Hf6Si2B", "space_group": "P-62m", "property": "optical response and colour of a metal", "method": {"name": "r²SCAN", "program": "dft", "known_error": "In our tests on 21 metals, its reflectance near 633 nm missed the measured one by 4 percentage points in the median, but by 19 to 28 in copper, TiN and AuAl₂, and in an earlier test by 38 in VN."}, "notes": ["The spectrum is that of independent particles, without local fields or spin–orbit coupling. The free electrons' damping isn't calculated, but taken as 0.1 eV. The transitions between bands are smeared by 0.1 eV, and their lifetimes, which would smooth peaks and dips, are left out.", "A reflectance is a flat surface's at normal incidence, and the colour is that of its mirror reflection in daylight. They and ε are means over polarisations. The film is free-standing and has that mean ε, and the sunlight is AM1.5G. The sphere is far smaller than the wavelength, and a value for a range is a mean over photon energy.", "The lowest plasmon is taken as the first energy at which ε₁ rises through zero with an ε₂ under 2, or under 5 if that zero is sharp. The strongest peak of energy loss can lie far higher. Over 8 eV ε₁ often grazes zero, so the plasmon can be many eV wide, and another zero could have counted. Its energy hasn't been tested against measurement."], "values": {"unscreened_plasma_energy_of_free_electrons_eV": 3.18, "least_unscreened_plasma_energy_over_polarisations_eV": 2.13, "polarisation_of_plasmon_and_onset": "along c", "lowest_plasmon_eV": 18.44, "interband_onset_eV": null, "reflectance_percent": {"450 nm": 50, "550 nm": 58, "633 nm": 57, "650 nm": 56}, "permittivity_at_633_nm": {"ε1": 5.6, "ε2": 29}, "interband_ε2": {"0.5 eV": 45, "0.75 eV": 26, "1 eV": 18, "1.25 eV": 17, "1.5 eV": 25, "2 eV": 29, "3 eV": 9.1, "5 eV": 8.4}, "colour_CIELAB": {"L*": 80, "a*": -4, "b*": 8, "C*": 9}, "sunlight_absorbed_by_an_opaque_piece_percent": 46, "daylight_through_a_10_nm_film_percent": 18, "width_of_hyperbolic_range_eV": 0.0, "absorption_of_a_small_sphere_in_water_um2_per_um3": {"400 to 700 nm": 16, "700 to 1350 nm": 4.0}, "mean_interband_ε2_from_800_to_2500_nm": 24}, "structure": {"cell": {"a": 7.233, "c": 3.543}, "sites": [["Hf", "3f", 0.2402, 0, 0], ["Hf", "3g", 0.5937, 0, 0.5], ["Si", "2c", "1/3", "2/3", 0], ["B", "1b", 0, 0, 0.5]], "relaxed_in": "r²SCAN", "starting_structure": "a calculated one from the Alexandria database"}, "ground_state": {"method": "r²SCAN", "program": "dft", "energy_above_hull_meV_per_atom": 58, "magnetic_order": "none"}, "notes_on_the_results": {"notes": ["The free electrons' plasma energy is 3.18 eV (2.1 across c and 4.6 along c). The plasmon is given for light polarised along c, where the crystal conducts best. That polarisation's ε₁ first rises through zero at 0.96 eV, but with an ε₂ of 8.9 that is too damped to count as a plasmon. The lowest zero that is sharp, or has little loss, is the plasmon at 18.44 eV.", "Up to 8 eV, the mean ε₂ of the transitions between bands has local peaks of 48 at 0.4 eV, 29 at 1.8 eV, 17 at 3.7 eV and 10 at 5.9 eV. For light polarised along c, the ε₂ of the transitions between bands is already over 1 at 0.3 eV, the lowest energy that is looked at, so no onset is given. A clear window, in which it stays under 1 just above the plasmon, is looked for only where the plasmon lies under 5 eV.", "Between 0.5 and 5 eV, a small sphere of it in water absorbs with its most prominent peak at 2.88 eV, where its cross-section for each volume is 29 μm² per μm³ and ε is −1.9 + 9.8i for the polarisation that absorbs most. By 5 eV that cross-section has risen further, to 57. The sphere's plasmon needs ε₁ near −3.5 and a small ε₂.", "From 0.3 eV, the lowest energy that is looked at, to 0.95 eV, ε₁ is negative for one polarisation and positive for another, and that is the widest of several such stretches. But to count as hyperbolic it has to be larger in size than ε₂ in both, and no such range is 0.05 eV wide. Within that stretch it comes nearest at 0.36 eV, where ε is 33 + 60i across c and −127 + 65i along c."]}, "run_times": {"this_property": ["r²SCAN single point with independent-particle optics (9 atoms, 432 k-points, 163 bands, k·p interpolation between the k-points): 2.7 min on 4 vCPUs (Intel Xeon)."]}}